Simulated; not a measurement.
{"formula": "Ti4CrIr3", "space_group": "P4/mmm", "property": "plasma frequency and Fermi velocity", "method": {"name": "r²SCAN", "program": "The DFT code and BoltzTraP2 26.3.1", "known_error": "In our tests on 28 metals, its plasma frequencies missed the measured ones by 13% in the median and were mostly too high, most of all in the magnets Fe and FeSn, at 1.7 and 2.6 times the measured."}, "notes": ["BoltzTraP2 interpolated the bands from 432 irreducible k-points. The sums over the Fermi surface are at 300 K, without spin–orbit coupling. The plasma frequency is Drude's, unscreened. All electrons are taken to have one mean free path λ, which isn't calculated. Correlations that make electrons heavier are left out.", "These are the figures of the magnetic order that is given, and can change much with that order.", "The remaining notes are on the crystal's structure and ground state.", "r²SCAN puts the magnetic metals Cr, Fe and Co too low in energy beside many of their compounds, so one that has been made can seem unstable, most of all where that element is among its competing phases.", "r²SCAN can give a metal moments that are too large, or that the real one lacks, and can choose the wrong order."], "caution": "The crystal's structure or ground state is in some doubt; see the notes after the results.", "structure": {"cell": {"a": 3.094, "c": 12.198}, "sites": [["Ti", "2g", 0, 0, 0.1168], ["Ti", "2g", 0, 0, 0.3728], ["Cr", "1c", 0.5, 0.5, 0], ["Ir", "1d", 0.5, 0.5, 0.5], ["Ir", "2h", 0.5, 0.5, 0.2507]], "relaxed_in": "r²SCAN", "starting_structure": "a calculated one from the Alexandria database"}, "values": {"plasma_frequency_eV": 3.95, "rms_fermi_velocity_1e5_m_per_s": 3.34, "resistivity_times_mean_free_path_1e-16_ohm_m2": 11.2, "lowest_plasma_frequency_eV": 2.29, "highest_plasma_frequency_eV": 4.56, "resistivity_times_mean_free_path_along_best_axis_1e-16_ohm_m2": 8.53, "resistivity_times_mean_free_path_along_worst_axis_1e-16_ohm_m2": 29.0, "spin_polarisation_of_current_percent": -10}, "ground_state": {"method": "r²SCAN", "program": "dft", "energy_above_hull_meV_per_atom": 76, "magnetic_order": "ferrimagnetic", "kind_of_order_is_decided_in_this_method": false}, "notes_on_the_results": {"notes": ["The plasma frequency is 4.56 eV in the ab plane and 2.29 along c, with a root mean square of 3.95.", "The resistivity times λ is 8.53 × 10⁻¹⁶ Ω m² in the ab plane and 29.0 along c, with a harmonic mean of 11.2.", "The mean plasma frequency is 2.65 eV for the majority spin and 2.93 eV for the minority spin, which add in squares. In these sums the two spins have 0.31 and 0.47 states per eV and atom, with root-mean-square velocities of 3.56 and 3.18 × 10⁵ m/s. With one relaxation time, the current's spin polarisation is 10%, in favour of the minority spin.", "The remaining notes are on the crystal's structure and ground state.", "The magnetic order is undecided, since the lowest states are too close to rank with confidence."]}, "run_times": {"this_property": ["r²SCAN single point with band energies, 5 runs (8 atoms, 726 k-points, spin-polarised): from 15 s (bands at 84 k-points) to 23 s (bands at 432 k-points) on 16 vCPUs (AMD EPYC), summing to 1.7 min.", "BoltzTraP2, band interpolation and Boltzmann transport, 3 runs (8 atoms): from 8 s (17 bands, 84 irreducible k-points) to 10 s (19 bands, 432 irreducible k-points) on 4 vCPUs (AMD EPYC), summing to 26 s.", "Together these used 29 vCPU-minutes."]}}